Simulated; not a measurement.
{"formula": "Ga3AlAs4", "space_group": "P-43m", "property": "core-level shift in X-ray photoemission", "of": {"line": "Ga 2p", "reference": "gallium, in space group 64"}, "method": {"name": "r²SCAN without spin–orbit coupling, with a core electron taken out of one atom in a supercell of 32 atoms, and the valence electrons relaxed (ΔSCF). Our own script subtracts the reference crystal's result", "program": "VASP 6.6.1, with our DFT code and pydefect 0.10.1 for a charged supercell's images", "known_error": "In our tests on 31 lines of mostly covalent crystals with a gap and no oxygen or halogen, it missed the measured shifts by 0.3 eV on average, usually too high, and by about 0.9 in diamond, AlN and ZnS, while in ionic oxides most shifts were about 1 eV too high."}, "notes": ["The hole leaves the supercell charged. The screening part includes a correction of +0.22 eV for its periodic images, with the electrons' permittivity of 10.6 that our DFT code gives in r²SCAN.", "Counted from the valence band's top, as the known error's measurements of such crystals are too, a shift tells as much of that top as of the atom's charge. Counted from the Fermi level, as most spectra are, the line would lie higher by up to that top's real distance from the conduction band. The top is r²SCAN's, whose error differs between kinds of state, so a small shift between two crystals with unlike tops may be the functional's.", "A positive shift is a higher binding energy than the reference's. The initial-state part is from the level's depth in the ground state, and the screening part is positive where the hole is screened less well than in the reference. Satellites, vibrations and surfaces are left out.", "The level's depth is from the crystal's own cell, and the screening part from two runs of the supercell with the same settings, with the hole and without. There the hole's atom is a species of its own, and the others may have softer PAW files.", "The reference was calculated at its measured structure.", "The remaining notes are on the crystal's structure and ground state.", "The gap in r²SCAN is typically 20 to 30% too narrow, by our tests."], "structure": {"cell": {"a": 5.671}, "sites": [["Ga", "3c", 0, 0.5, 0.5], ["Al", "1a", 0, 0, 0], ["As", "4e", 0.2498, 0.2498, 0.2498]], "relaxed_in": "r²SCAN", "starting_structure": "an ordered model of a disordered alloy, made by putting other elements into a structure from the Materials Project or the Crystallography Open Database and relaxing it with the learned potential PET-OMat"}, "values": {"binding_energy_from_the_valence_band_top_eV": 1116.56, "binding_energy_shift_eV": 0.16, "initial_state_part_eV": -0.43, "screening_part_eV": 0.59, "counted_from": "the valence band's top", "reference_counted_from": "the Fermi level"}, "ground_state": {"method": "r²SCAN", "program": "our DFT code", "energy_above_hull_meV_per_atom": 3, "magnetic_order": "none"}, "run_times": {"this_property": ["Our DFT code, r²SCAN DFPT permittivity and Born charges with their ground state (8 atoms, 5×5×5 k-mesh, 8×8×8 k-mesh for the density and further k-points of its own for the field's response): 52 s on 4 vCPUs (AMD EPYC).", "pydefect, image-charge correction: 2 s on 4 vCPUs (AMD EPYC).", "Its runs, timed or not, include those on its reference."]}}